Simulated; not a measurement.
{"formula": "La8GeSb5", "space_group": "I-4", "property": "electric field gradients and quadrupole couplings", "method": {"name": "r²SCAN+rVV10", "program": "dft", "known_error": "In our tests on 74 crystals, 83 quadrupole couplings of various elements lay typically 10% from the measured ones, and within 25% four times in five, though small ones can be far off."}, "notes": ["The gradients are for atoms at rest. Vzz is the tensor's principal value of largest size. A coupling is the size of eQVzz/h, for the isotope's tabulated quadrupole moment Q (Stone, IAEA, INDC(NDS)-0833, 2021). A site's number counts its element's sites in the structure's order.", "Spin–orbit coupling is left out, which can move the gradients at and beside Sb. In our tests it moved some heavy elements' by next to nothing, and Bi's in Bi₂Se₃ by over half."], "caution": "Some of these results are doubtful; see the notes after them.", "structure": {"cell": {"a": 9.602, "c": 9.675}, "sites": [["La", "8g", 0.07, 0.1772, 0.3005], ["La", "8g", 0.0703, 0.3085, 0.9484], ["Ge", "2a", 0, 0, 0], ["Sb", "2c", 0, 0.5, 0.25], ["Sb", "8g", 0.1211, 0.2517, 0.6235]], "relaxed_in": "r²SCAN+rVV10", "starting_structure": "a calculated one from the Alexandria database"}, "values": {"sites": {"La1": {"Vzz_1e21_V_per_m2": -6.2, "asymmetry": 0.27, "isotope": "139La", "quadrupole_coupling_size_MHz": 30.9, "highest_NQR_line_MHz": 6.57}, "La2": {"Vzz_1e21_V_per_m2": -5.52, "asymmetry": 0.85, "isotope": "139La", "quadrupole_coupling_size_MHz": 27.5, "highest_NQR_line_MHz": 5.43}, "Ge": {"Vzz_1e21_V_per_m2": 4.7, "asymmetry": 0.0, "isotope": "73Ge", "quadrupole_coupling_size_MHz": 22.3, "highest_NQR_line_MHz": 3.71}, "Sb1": {"Vzz_1e21_V_per_m2": 6.89, "asymmetry": 0.0, "Vzz_axis": "along c", "isotope": "121Sb", "quadrupole_coupling_size_MHz": 90.4, "highest_NQR_line_MHz": 27.1}, "Sb2": {"Vzz_1e21_V_per_m2": 6.52, "asymmetry": 0.44, "Vzz_axis": "at right angles to c", "isotope": "121Sb", "quadrupole_coupling_size_MHz": 85.6, "highest_NQR_line_MHz": 24.8}}}, "ground_state": {"method": "r²SCAN+rVV10", "program": "dft", "energy_above_hull_meV_per_atom": 9, "magnetic_order": "none"}, "notes_on_the_results": {"notes": ["By Löwdin's projections, Sb1's p orbital along the axis of Vzz holds 1.27 electrons, and the two across it 1.26 each on average; Sb2's p orbital along the axis of Vzz holds 1.26 electrons, and the two across it 1.27 each on average. These counts move charge from anions to cations, so they compare only between sites with like neighbours, and to about 0.03 electron. In our tests an imbalance of under 0.2 electron followed the gradient poorly.", "At La1, La2 and Ge, a coarser mesh of k-points may change the gradient by up to a quarter, or by 0.04 × 10²¹ V/m² where it is small.", "Where the asymmetry is near 1, Vzz's sign and axis say little."]}, "run_times": {"this_property": ["r²SCAN+rVV10 single point with electric field gradients, 2 runs (14 atoms): 24 s (192 k-points) and 45 s (500 k-points) on 16 vCPUs (AMD EPYC).", "r²SCAN+rVV10 single point (14 atoms, 192 k-points): 42 s on 16 vCPUs (AMD EPYC).", "Together these used 30 vCPU-minutes."]}}